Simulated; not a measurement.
{"material": "amorphous SiO₂/largely crystalline HfO₂ with an oxide layer of 75% La and 25% Mg", "family": "dipole layers between amorphous silica and largely crystalline hafnia", "design": {"dopant": "La", "codopant": "Mg", "share": 25}, "added_cations_1e14_per_cm2": {"La": 5.44, "Mg": 1.81}, "method": "Learned potentials made this structure. NEP89 quenched the two films, and PET-MAD relaxed them, and then, with every mass set to 25 u, melted the middle of the stack at 5000 K, held it at 3200 K for 4.5 ps, cooled it to 1400 K in 9 ps and then to 100 K, and relaxed it. r²SCAN at 500 eV (PAW, Γ point, dipole correction) then relaxed it for up to 12 steps, towards 0.12 eV/Å. Atoms tagged 0 stayed where the potentials put them, and those tagged 2 moved as one body. The undoped stacks' and crystalline oxides' values were calculated beforehand in the DFT code, with the same PAW files. A threshold shift is the vacuum step of a blank, which is the same stack with a layer of HfO₂, less this stack's.", "check_against_measurements": "This method missed its check: for six elements, differences between mean shifts were 0.32 V off, where 0.25 was allowed and predicting no change gives 0.44. That supports a large change's direction, and not its size. The other quantities are unchecked.", "limits": "There is no silicon channel, gate metal or fixed charge, and the layer was put at the interface by hand. The potentials have no explicit long-range electrostatics. PET-MAD's energies favour large dipoles more than r²SCAN's do, so it probably exaggerates differences between layers. The slab's free faces can set its gap. The melt's height is fixed by an assumed volume for each oxide, which the added thickness mostly repeats.", "note": "This is one small glass. Its step scatters from glass to glass by 0.6 to 1.2 V, depending on the layer, so only the mean of many is a prediction. A state's shares are as the DFT code divides it among the atoms, and another division would give other shares.", "zero_of_the_shifts": "The blank only adds HfO₂ to HfO₂, which should shift nothing, yet its vacuum step lies 0.26 ± 0.05 V from that of the stack with no layer, for an unknown cause. So the zero of these shifts is unsure by about that much, and those from the blank were mostly more negative than the measured ones.", "threshold_shift_of_all_cells_V": {"mean": -0.544, "standard_error": 0.069, "cells": 126, "mean_from_the_stack_with_no_layer": -0.279}, "r2SCAN": {"vacuum_step_hafnia_less_silica_eV": -1.753, "slab_gap_eV": 4.108, "highest_filled_state_shares": {"O": 0.94, "Si": 0.03, "Hf": 0.0, "La": 0.03, "Mg": 0.0}, "lowest_empty_state_shares": {"O": 0.39, "Si": 0.0, "Hf": 0.52, "La": 0.09, "Mg": 0.0}, "threshold_shift_V": 0.145, "largest_force_left_eV_per_angstrom": 0.087, "dopants": {"La": {"effective_coordination_number": 5.91, "oxygen_bond_angstrom": 2.464, "share_of_its_oxygens_on_Si": 0.61, "share_of_its_oxygens_on_Hf": 0.46}, "Mg": {"effective_coordination_number": 4.25, "oxygen_bond_angstrom": 2.039, "share_of_its_oxygens_on_Si": 0.33, "share_of_its_oxygens_on_Hf": 0.78}}, "Si_O_Si_bridges": 37, "oxygens_on_one_Si": 21, "O_O_bonds": 0}, "structure_from_the_learned_potentials": {"cell_angstrom": [10.5, 10.5, 29.0], "elements": "O O O Si O Si O Si O O O Si Si O Si O Si O O Si O O O Si Si O O O Si Si O Si O Si O Si O Si O Si O O Si O Si O O O O Si O O O O O O O O O O Si O Si O Si O O O O O Si O Hf Hf O Hf O O O O O O Hf O Hf Hf O Hf O Hf O O O O O Hf Hf Hf O O Hf O Hf O O O O Hf Hf O O O Hf O O O Hf O O Hf O O O Hf O O O O O O Hf O Hf O O O Hf O O Hf O O Hf O O O La O O La O O O O La La Mg Mg La O O La O", "tags": "1110100110100011111010010000001110010101011001001011010100111100100011102221121221221211112211121112121211212121221211222122212121112122121212211111111111111111111", "positions_angstrom": [[2.598, 5.504, 9.701], [3.367, 1.203, 11.859], [6.602, 8.146, 9.857], [3.048, 6.274, 8.384], [3.765, 6.184, 11.904], [3.704, 4.766, 5.918], [3.866, 1.414, 7.429], [3.621, 10.386, 10.914], [8.921, 7.506, 11.19], [5.513, 8.206, 5.304], [5.741, 6.053, 14.583], [8.765, 9.824, 6.236], [5.03, 0.634, 8.246], [2.208, 0.648, 5.48], [8.357, 1.359, 14.387], [7.25, 2.061, 13.452], [5.658, 7.174, 8.949], [6.478, 6.807, 12.17], [8.762, 1.782, 9.656], [8.962, 6.721, 6.428], [0.82, 6.63, 14.614], [8.94, 5.704, 7.707], [10.147, 10.12, 5.392], [0.779, 5.098, 15.151], [7.987, 1.631, 8.223], [7.657, 6.452, 5.457], [0.04, 3.918, 8.865], [5.44, 9.821, 7.354], [5.764, 9.775, 5.747], [8.961, 4.293, 8.504], [9.721, 0.928, 13.678], [7.379, 8.108, 11.287], [0.699, 1.167, 9.268], [3.611, 1.467, 5.828], [2.461, 5.691, 5.315], [5.651, 5.272, 16.019], [8.666, 0.412, 7.426], [7.12, 6.483, 13.831], [1.766, 6.825, 7.562], [1.046, 10.073, 9.099], [6.324, 6.992, 7.501], [8.162, 4.494, 9.88], [2.308, 5.486, 11.265], [6.371, 1.542, 8.296], [6.106, 6.777, 5.896], [7.256, 9.392, 12.177], [8.414, 3.063, 7.574], [5.112, 5.533, 5.492], [2.398, 9.93, 9.933], [1.471, 6.856, 5.953], [5.521, 5.851, 9.91], [0.115, 8.869, 9.747], [4.819, 0.511, 5.152], [1.1, 6.668, 11.367], [8.879, 8.308, 6.833], [2.233, 4.121, 12.03], [3.632, 4.993, 7.539], [3.628, 3.132, 5.506], [7.833, 0.002, 15.167], [2.946, 2.027, 14.954], [0.02, 7.958, 11.108], [3.529, 8.28, 15.661], [1.202, 9.896, 5.898], [1.726, 8.403, 5.419], [5.29, 5.672, 11.498], [1.096, 9.805, 7.503], [4.09, 7.516, 8.582], [7.354, 10.024, 5.42], [5.711, 4.249, 12.072], [4.742, 0.294, 9.785], [10.316, 2.438, 9.732], [10.402, 6.494, 5.686], [4.06, 9.439, 23.414], [9.317, 9.434, 23.426], [5.207, 0.686, 23.848], [2.896, 9.463, 19.721], [4.122, 0.618, 19.79], [0.281, 2.434, 22.03], [1.722, 2.894, 17.877], [5.532, 5.938, 22.029], [5.203, 4.188, 23.843], [7.141, 5.059, 16.632], [4.056, 5.935, 23.414], [8.063, 2.434, 21.843], [8.67, 0.466, 17.226], [1.398, 0.686, 22.312], [1.41, 3.965, 20.173], [0.142, 8.573, 18.479], [9.969, 9.56, 16.696], [8.119, 2.705, 19.761], [0.284, 9.435, 22.031], [8.058, 5.937, 21.843], [1.579, 0.649, 20.14], [4.264, 3.052, 18.69], [4.778, 6.094, 17.094], [1.393, 7.684, 22.308], [3.344, 10.33, 15.576], [2.566, 2.33, 19.699], [6.648, 7.551, 20.205], [2.767, 0.69, 23.787], [2.956, 7.29, 17.344], [10.46, 7.68, 23.841], [0.971, 4.813, 18.296], [5.203, 7.686, 23.845], [8.68, 2.209, 15.769], [6.953, 0.875, 20.176], [8.021, 0.686, 23.805], [8.601, 3.802, 17.013], [4.058, 2.435, 23.416], [8.958, 7.672, 19.122], [2.806, 5.932, 21.825], [1.328, 8.156, 20.113], [1.394, 4.184, 22.309], [2.812, 9.446, 21.826], [6.876, 4.283, 20.209], [5.538, 9.439, 22.035], [5.488, 1.276, 18.508], [6.965, 2.594, 18.07], [2.763, 4.187, 23.782], [9.315, 2.431, 23.426], [0.278, 5.933, 22.026], [9.223, 4.522, 18.934], [8.018, 7.686, 23.8], [6.648, 4.186, 22.325], [10.46, 4.183, 23.844], [6.908, 10.162, 17.953], [2.81, 2.433, 21.825], [9.365, 2.122, 18.23], [2.764, 7.688, 23.777], [9.355, 10.173, 19.072], [7.692, 9.253, 19.692], [4.866, 0.031, 14.363], [9.312, 5.932, 23.425], [0.904, 6.878, 17.634], [8.017, 4.185, 23.799], [8.067, 9.443, 21.844], [3.317, 3.106, 16.583], [10.464, 0.683, 23.846], [2.184, 4.804, 16.046], [6.652, 0.687, 22.329], [4.008, 7.925, 18.987], [5.537, 2.436, 22.035], [6.648, 7.687, 22.326], [10.233, 4.8, 16.476], [4.994, 3.811, 15.67], [8.198, 5.354, 13.648], [1.26, 2.094, 13.046], [3.936, 9.124, 11.849], [0.444, 8.842, 12.38], [4.846, 2.307, 13.338], [1.769, 9.998, 14.441], [2.135, 9.286, 17.799], [2.783, 5.549, 18.587], [0.401, 3.916, 14.144], [9.869, 8.967, 14.422], [8.327, 3.81, 11.975], [8.205, 6.021, 19.878], [6.515, 9.543, 13.98], [2.614, 8.016, 13.325], [4.141, 1.078, 17.028], [10.39, 2.786, 11.29], [4.788, 5.718, 19.587], [7.607, 7.894, 14.381]]}, "structure_after_r2SCAN": {"cell_angstrom": [10.5, 10.5, 29.0], "elements": "O O O Si O Si O Si O O O Si Si O Si O Si O O Si O O O Si Si O O O Si Si O Si O Si O Si O Si O Si O O Si O Si O O O O Si O O O O O O O O O O Si O Si O Si O O O O O Si O Hf Hf O Hf O O O O O O Hf O Hf Hf O Hf O Hf O O O O O Hf Hf Hf O O Hf O Hf O O O O Hf Hf O O O Hf O O O Hf O O Hf O O O Hf O O O O O O Hf O Hf O O O Hf O O Hf O O Hf O O O La O O La O O O O La La Mg Mg La O O La O", "tags": "1110100110100011111010010000001110010101011001001011010100111100100011102221121221221211112211121112121211212121221211222122212121112122121212211111111111111111111", "positions_angstrom": [[2.576, 5.56, 9.733], [3.191, 1.468, 11.681], [6.575, 8.35, 9.784], [3.048, 6.274, 8.384], [3.702, 6.57, 11.824], [3.704, 4.766, 5.918], [3.866, 1.414, 7.429], [3.556, 10.569, 10.922], [8.844, 7.606, 11.17], [5.513, 8.206, 5.304], [5.346, 6.663, 14.496], [8.765, 9.824, 6.236], [5.03, 0.634, 8.246], [2.208, 0.648, 5.48], [7.994, 1.818, 14.208], [7.007, 2.49, 13.146], [5.67, 7.289, 8.921], [6.387, 7.18, 12.154], [8.777, 1.748, 9.639], [8.962, 6.721, 6.428], [0.419, 7.135, 14.435], [8.94, 5.704, 7.707], [10.147, 10.12, 5.392], [0.36, 5.569, 14.871], [7.987, 1.631, 8.223], [7.657, 6.452, 5.457], [0.04, 3.918, 8.865], [5.44, 9.821, 7.354], [5.764, 9.775, 5.747], [8.961, 4.293, 8.504], [9.441, 1.406, 13.651], [7.356, 8.354, 11.212], [0.728, 1.202, 9.305], [3.611, 1.467, 5.828], [2.461, 5.691, 5.315], [5.238, 5.943, 15.97], [8.666, 0.412, 7.426], [6.835, 6.93, 13.88], [1.766, 6.825, 7.562], [1.042, 10.108, 9.098], [6.324, 6.992, 7.501], [8.186, 4.519, 9.893], [2.313, 5.712, 11.297], [6.371, 1.542, 8.296], [6.106, 6.777, 5.896], [7.352, 9.672, 12.067], [8.414, 3.063, 7.574], [5.112, 5.533, 5.492], [2.355, 9.898, 10.018], [1.471, 6.856, 5.953], [5.582, 6.023, 9.944], [0.051, 8.923, 9.678], [4.819, 0.511, 5.152], [1.036, 6.825, 11.365], [8.879, 8.308, 6.833], [2.36, 4.394, 12.17], [3.632, 4.993, 7.539], [3.628, 3.132, 5.506], [7.454, 0.474, 14.965], [2.698, 2.55, 14.789], [-0.062, 8.086, 11.067], [3.15, 8.878, 15.546], [1.202, 9.896, 5.898], [1.726, 8.403, 5.419], [5.233, 6.042, 11.51], [1.096, 9.805, 7.503], [4.09, 7.516, 8.582], [7.354, 10.024, 5.42], [5.653, 4.673, 12.166], [4.691, 0.338, 9.776], [10.287, 2.46, 9.726], [10.402, 6.494, 5.686], [3.584, 10.166, 23.226], [8.841, 10.161, 23.238], [4.731, 1.413, 23.66], [2.41, 10.17, 19.543], [3.65, 1.305, 19.636], [-0.195, 3.161, 21.841], [1.296, 3.536, 17.695], [5.056, 6.665, 21.841], [4.727, 4.916, 23.655], [6.719, 5.801, 16.618], [3.58, 6.663, 23.225], [7.587, 3.162, 21.655], [8.238, 1.053, 17.004], [0.922, 1.413, 22.123], [0.938, 4.663, 19.982], [-0.329, 9.201, 18.291], [9.561, 10.15, 16.5], [7.68, 3.418, 19.544], [-0.192, 10.163, 21.843], [7.582, 6.665, 21.654], [1.094, 1.356, 19.963], [3.814, 3.713, 18.535], [4.34, 6.814, 16.977], [0.917, 8.412, 22.119], [3.118, 10.936, 15.359], [2.107, 3.013, 19.516], [6.162, 8.27, 20.023], [2.291, 1.418, 23.599], [2.493, 7.963, 17.23], [9.984, 8.408, 23.653], [0.493, 5.433, 18.098], [4.726, 8.414, 23.656], [8.154, 2.768, 15.558], [6.492, 1.581, 20.001], [7.545, 1.414, 23.616], [8.133, 4.421, 16.751], [3.581, 3.163, 23.228], [8.486, 8.335, 18.969], [2.33, 6.66, 21.636], [0.846, 8.849, 19.955], [0.918, 4.911, 22.121], [2.336, 10.174, 21.638], [6.422, 5.001, 20.025], [5.062, 10.166, 21.846], [5.052, 1.976, 18.38], [6.496, 3.33, 17.91], [2.287, 4.914, 23.594], [8.839, 3.159, 23.238], [-0.198, 6.66, 21.838], [8.776, 5.17, 18.706], [7.542, 8.414, 23.611], [6.172, 4.914, 22.137], [9.984, 4.91, 23.656], [6.469, 10.843, 17.778], [2.334, 3.161, 21.637], [8.873, 2.766, 17.994], [2.288, 8.415, 23.588], [8.915, 10.821, 18.866], [7.242, 9.942, 19.505], [4.674, 0.618, 14.235], [8.836, 6.659, 23.237], [0.42, 7.49, 17.456], [7.541, 4.912, 23.611], [7.591, 10.171, 21.655], [2.925, 3.704, 16.407], [9.988, 1.41, 23.658], [1.792, 5.249, 15.671], [6.176, 1.414, 22.14], [3.509, 8.588, 18.88], [5.061, 3.164, 21.847], [6.171, 8.414, 22.138], [9.857, 5.285, 16.229], [4.63, 4.46, 15.668], [7.846, 5.724, 13.911], [1.071, 2.331, 13.02], [4.001, 9.466, 12.013], [0.29, 9.073, 12.283], [4.566, 2.835, 13.08], [1.575, 10.567, 14.158], [1.652, 9.921, 17.656], [2.328, 6.161, 18.314], [-0.061, 4.456, 13.78], [9.506, 9.433, 14.226], [8.423, 4.294, 12.089], [7.724, 6.681, 19.664], [6.185, 9.967, 13.684], [2.39, 8.388, 13.292], [3.75, 1.662, 16.899], [10.327, 2.939, 11.249], [4.326, 6.404, 19.42], [7.311, 8.366, 14.358]]}, "run_times": ["melt and quench of 2 cells with the learned potential PET-MAD, 64 runs (163 atoms): 2,056 to 5,463 s each on 4 vCPUs (AMD EPYC, Intel Xeon).", "r²SCAN relaxation, 126 runs (163 atoms): 130 to 1,142 s each on 16 vCPUs (AMD EPYC, Intel Xeon).", "HSE06 single point, 4 runs (163 atoms): 418 to 1,018 s each on 16 vCPUs (AMD EPYC, Intel Xeon)."]}